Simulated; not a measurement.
{"reaction": "[In(H₂O)₆]³⁺ + C₇H₅N₂⁻ ⇌ [In(C₇H₆N₂)(OH)(H₂O)₄]²⁺ + H₂O", "what": "Binding of C₇H₅N₂⁻, to give In(III) with 1 × benzimidazole, at a net charge of +2", "ligand": {"name": "benzimidazole", "as_a_neutral_molecule": "C₇H₆N₂", "SMILES_without_its_movable_protons,_and_with_its_donors_numbered": "c12ccccc1[n-:1]c[n:2]2"}, "about": "An equilibrium in water at 25 °C and infinite dilution, of the sort that decides what wet etches, cleans and polishes dissolve and keep in solution. A complex here has one central atom, and is given in its lowest form found, with whatever number of bound waters that has. Ions and ligands are crossed to fill series, so many of these species would really precipitate, polymerise or react further, or form too slowly to be seen, and none of that is considered.", "series": ["Binding of C₇H₅N₂⁻, to give M(III) with 1 × benzimidazole, at a net charge of +2", "Binding of L, with a charge of −1, to give In(III) with 1 × L, at a net charge of +2", "Binding of C₇H₅N₂⁻, to give In(III) with n × benzimidazole, at a net charge of +3 − n"], "method": {"solvent": "There are two models of the water, both inside a continuum. The fuller one gives each solute 12 explicit outer waters, beyond any that are bound to its centre. The other has no outer waters. The continuum has no hydrogen bonds, and hydrates small or highly charged ions too weakly, so without outer waters a reaction that neutralises charge is often too favourable by many powers of ten.", "structures": "The learned potential OrbMol-v2, with a cheap continuum and corrections from DFT, searched the number of bound waters, the donors, the protons' places, the shape and the conformation. The lowest forms were then relaxed in B3LYP-D4 by PySCF, in C-PCM water with SMD's radii, with def2-SVP on H to F, def2-TZVP on heavier atoms (less the main groups' f functions), and diffuse functions on N, chalcogens and halogens. They were ranked by their free energy in ωB97M-V, the main method, less 8 kJ/mol for each bound water, which is our estimate of its gain from outer waters. The lowest was given outer waters, as were any close second and any likely form with one or two more bound waters, which may last only among outer ones. The lowest of those was then taken, by that method and the potential's vibrations, or by DFT's own where those were in doubt. It's used in every method. The model with no outer waters uses the form from which that cluster was begun, which needn't be its own lowest. Except under its clusters, a species is described below as it is with no outer waters.", "outer_waters": "The learned potential searched about 250 arrangements of the outer waters on that form, and B3LYP-D4 relaxed the whole of the likeliest cluster in which the solute keeps its protons and ligands. Its vibrations are from one-sided differences of DFT's forces, less the potential's estimate of their anharmonic error. A solute X has the chemical potential of X(H₂O)₁₂, less that of (H₂O)₁₂ at a twelfth of the liquid's concentration. One minimum so stands for the liquid's many arrangements. Bound waters may come off as it relaxes, which leaves more than 12 outer ones, and those further ones are subtracted at water's own chemical potential. The solute's conformation isn't searched again among the waters, so it may keep an inner hydrogen bond that they would really open. A free ligand, or an ion with only water's ligands, usually has the mean of two or three independent searches. Any CCSD(T) value with outer waters is ωB97M-V's, plus what CCSD(T) changes in the reaction without them, in which each proton is for this counted as H₃O⁺ less H₂O. There is none if a species has another form among the waters.", "free_energies": "All methods share the terms for nuclear motion: a rigid rotor with B3LYP-D4's unscaled harmonic vibrations, from differences of its forces, with Grimme's free-rotor entropy for modes under about 100 cm⁻¹. Small imaginary wavenumbers, which waters' nearly free turns often give, count as real. The terms include the spin's multiplicity and the symmetry number, which for a complex and its clusters is that of its donors on the nearest ideal polyhedron, halved if it's chiral and its ligand isn't. A linear complex has the whole molecule's, if that is larger. Other forms, conformers and orbital degeneracy aren't counted. Solutes are at 1 mol/L, and water is the pure liquid.", "energies": "Final energies are single points by PySCF, in the def2-TZVPD basis with density fitting, in SMD's continuum of water at 25 °C, with SMD18's radii for Br and I and at least 2 Å for each metal. Elements past Kr have def2's scalar-relativistic core potentials, and there is no other relativity, no spin–orbit coupling and no counterpoise correction. The second continuum is C-PCM, with 1.2 times the van der Waals radii (1.32 Å for H, and at least 2.4 Å for metals) and no surface tensions. The values in a vacuum are on the same structures. There most ions with two or more negative charges don't bind their last electrons, which only the basis holds in.", "water": "With outer waters, a water molecule's chemical potential is the step from (H₂O)₁₂ to (H₂O)₁₃, by the means of about 16 searches of each. Without them, it's that of one molecule in the continuum, at 55.34 mol/L.", "properties": "Charges, spins and Wiberg's bond orders are of ωB97M-V's orbitals in SMD, in intrinsic atomic orbitals that are built on the free atoms' Hartree–Fock orbitals. The frontier levels are that calculation's too, where the lowest empty one is often a diffuse state, and the dipole is about the centre of mass.", "tests": "Of 464 species that were searched again with twice the starts, 13 came out over 14 kJ/mol lower with outer waters, which is 2.5 powers of ten in a constant, and 13 as much higher. The largest fall was 25 kJ/mol. Of 925 searches of outer waters on ions that had several, 1 ended over 25 kJ/mol above their middle one, or the lower of two. Such a stray is left out, but wouldn't be noticed in a complex with a ligand, which nearly always has only one. In 189 reactions with no outer waters, ωB97M-V/def2-QZVPPD was 2.9 kJ/mol from the main method on average (4.2% of their free energies' mean size). In 189 reactions with no outer waters, ωB97M-V by Psi4 was 0.9 kJ/mol from the main method on average (1.3% of their free energies' mean size).", "runs": "The runs below include those on rival forms, whose warnings needn't apply to the forms that are used."}, "results": [{"model": "with 12 outer waters", "equation": "[In(H₂O)₆]³⁺ + C₇H₅N₂⁻ ⇌ [In(C₇H₆N₂)(OH)(H₂O)₄]²⁺ + H₂O", "known_error": "Against 553 binding constants that were measured, or follow from measured constants, ωB97M-V's values with 12 outer waters were 2.5 powers of ten off on average (50% of their mean size), with a mean error of +1.8. The other methods' average misses were: PBE0-D3(BJ) 3.3, r²SCAN-D4 2.9, CCSD(T) 2.5 (on 131). Between like-charged cases that differ only in the ion or the ligand, the 2741 changes were off by 67% of their measured mean size, and 92% of the 1754 of a power of ten or more had the right sign. Within one oxidation state, the 2708 changes were off by 67% of their measured mean size, and 92% of the 1736 of a power of ten or more had the right sign. The check of ωB97M-V, whose marks were 2 powers of ten, 50% and 85%, was missed. For the 270 with a ligand that we class, like this one, as binding by one donor, the mean error was +0.3, with a standard deviation of 1.9. For the 51 with this case's charges, the mean error was +0.3, with a standard deviation of 2.1. For the 17 with this ion, the mean error was +0.4, with a standard deviation of 2.4. Too few have this ligand to give an error for those.", "scatter": "Independent searches of one solute's outer waters scatter by about 6 kJ/mol, which here is a standard deviation of about 1.4 in the value.", "log₁₀ K of binding": {"ωB97M-V": 14.7, "PBE0-D3(BJ)": 13.9, "r²SCAN-D4": 13.5}, "agreement": "The 3 methods agree in sign, and span 1.2, or 8% of ωB97M-V's value. They share the structures and the model of the water, whose errors aren't in that spread."}, {"model": "with no outer waters", "equation": "[In(H₂O)₆]³⁺ + C₇H₅N₂⁻ ⇌ [In(C₇H₆N₂)(OH)(H₂O)₄]²⁺ + H₂O", "known_error": "Against 553 binding constants that were measured, or follow from measured constants, ωB97M-V's values with no outer waters were 9.3 powers of ten off on average (185% of their mean size), with a mean error of +9.3. The other methods' average misses were: PBE0-D3(BJ) 10.0, r²SCAN-D4 10.1, LC-ωPBE-D3(BJ) 10.4, CCSD(T) 9.1 (on 188). Between like-charged cases that differ only in the ion or the ligand, the 2741 changes were off by 121% of their measured mean size, and 93% of the 1754 of a power of ten or more had the right sign. Within one oxidation state, the 2708 changes were off by 120% of their measured mean size, and 93% of the 1736 of a power of ten or more had the right sign. The check of ωB97M-V, whose marks were 2 powers of ten, 50% and 85%, was missed. For the 270 with a ligand that we class, like this one, as binding by one donor, the mean error was +6.9, with a standard deviation of 5.1. For the 51 with this case's charges, the mean error was +10.5, with a standard deviation of 5.4. For the 17 with this ion, the mean error was +11.2, with a standard deviation of 5.1. Too few have this ligand to give an error for those.", "log₁₀ K of binding": {"ωB97M-V": 20.7, "PBE0-D3(BJ)": 21.5, "r²SCAN-D4": 20.6, "LC-ωPBE-D3(BJ)": 23.1}, "agreement": "The 4 methods agree in sign, and span 2.5, or 12% of ωB97M-V's value. They share the structures and the model of the water, whose errors aren't in that spread.", "in_another_continuum": {"ωB97M-V in C-PCM": 30.6}}], "free_energy's_parts_kJ_per_mol": {"ωB97M-V energy in a vacuum": -1471.3, "ωB97M-V SMD solvation": 1331.3, "B3LYP-D4 nuclear motion, with spin and symmetry": 21.6, "total with no outer waters": -118.4, "ωB97M-V change to the model with outer waters": 34.5, "total with 12 outer waters": -83.9}, "species": [{"species": "[In(H₂O)₆]³⁺", "spin": "singlet", "coordination_number": 6, "shape": "octahedral", "bonds_to_the_centre": [{"donor": "H₂O", "B3LYP-D4_lengths_Å": [2.191, 2.192, 2.193, 2.193, 2.197, 2.199], "ωB97M-V_bond_orders": [0.33, 0.33, 0.33, 0.33, 0.33, 0.33]}], "ωB97M-V_charges_e": {"In": 1.79, "H₂O, on average": 0.2}, "most_positive_proton": {"on": "O", "ωB97M-V_charge_e": 0.451, "B3LYP-D4_bond_length_Å": 0.974}, "ωB97M-V_levels_eV": {"highest filled": -13.05, "lowest empty": -0.287}, "ωB97M-V_dipole_D": 6.04, "ωB97M-V_SMD_solvation_energy_kJ_per_mol": -1974.4, "B3LYP-D4_zero_point_energy_kJ_per_mol": 389.9, "symmetry_number": 24, "searched": {"relaxations by the learned potential": 264, "constitutions ranked by DFT": 9, "forms that DFT began to relax": 6}, "other_forms": [{"form": "[In(H₂O)₇]³⁺", "spin": "singlet", "shape": "capped trigonal prismatic", "donors": {"H₂O": 7}, "free_energy_above_it_with_no_outer_waters_kJ_per_mol": {"ωB97M-V": 15.3, "PBE0-D3(BJ)": 21.7, "r²SCAN-D4": 11.4, "LC-ωPBE-D3(BJ)": 23.9}}, {"form": "[In(H₂O)₈]³⁺", "spin": "singlet", "shape": "square antiprismatic", "donors": {"H₂O": 8}, "free_energy_above_it_with_no_outer_waters_kJ_per_mol": {"ωB97M-V": 23.5, "PBE0-D3(BJ)": 35.5, "r²SCAN-D4": 18.6, "LC-ωPBE-D3(BJ)": 40.1}}], "forms_compared_with_outer_waters": {"about": "Each is from its own search, and as DFT left it. Their free energies are by ωB97M-V and the learned potential's vibrations, and are unsure by about 10 kJ/mol. ", "forms": [{"form": "[In(H₂O)₆]³⁺", "spin": "singlet", "shape": "octahedral", "donors": {"H₂O": 6}, "free_energy_kJ_per_mol": 0}, {"form": "[In(H₂O)₈]³⁺", "spin": "singlet", "shape": "dodecahedral", "donors": {"H₂O": 8}}]}, "its_clusters_with_outer_waters": [{"hydrogen_bonds_given_to_the_outer_waters": 12, "hydrogen_bonds_taken_from_them": 3, "ωB97M-V_charge_on_them_e": 0.91, "B3LYP-D4_bonds_to_the_centre_Å": {"H₂O": [2.196, 2.199, 2.2, 2.203, 2.204, 2.215]}, "ωB97M-V_chemical_potential_less_that_with_no_outer_waters_kJ_per_mol": -68.6}, {"hydrogen_bonds_given_to_the_outer_waters": 12, "hydrogen_bonds_taken_from_them": 2, "ωB97M-V_charge_on_them_e": 0.98, "B3LYP-D4_bonds_to_the_centre_Å": {"H₂O": [2.168, 2.185, 2.198, 2.198, 2.219, 2.233]}, "ωB97M-V_chemical_potential_less_that_with_no_outer_waters_kJ_per_mol": -74.7}]}, {"species": "C₇H₅N₂⁻", "spin": "singlet", "ωB97M-V_most_negative_donor's_charge_e": -0.59, "ωB97M-V_levels_eV": {"highest filled": -7.773, "lowest empty": 1.339}, "ωB97M-V_dipole_D": 5.14, "ωB97M-V_SMD_solvation_energy_kJ_per_mol": -243.6, "B3LYP-D4_zero_point_energy_kJ_per_mol": 276.9, "symmetry_number": 2, "searched": {"relaxations by the learned potential": 132, "constitutions ranked by DFT": 1, "forms that DFT began to relax": 1}, "its_clusters_with_outer_waters": [{"hydrogen_bonds_given_to_the_outer_waters": 0, "hydrogen_bonds_taken_from_them": 4, "ωB97M-V_charge_on_them_e": -0.35, "ωB97M-V_chemical_potential_less_that_with_no_outer_waters_kJ_per_mol": 1.7}, {"hydrogen_bonds_given_to_the_outer_waters": 0, "hydrogen_bonds_taken_from_them": 4, "ωB97M-V_charge_on_them_e": -0.36, "ωB97M-V_chemical_potential_less_that_with_no_outer_waters_kJ_per_mol": -5.1}, {"hydrogen_bonds_given_to_the_outer_waters": 0, "hydrogen_bonds_taken_from_them": 4, "ωB97M-V_charge_on_them_e": -0.35, "ωB97M-V_chemical_potential_less_that_with_no_outer_waters_kJ_per_mol": -8.3}]}, {"species": "[In(C₇H₆N₂)(OH)(H₂O)₄]²⁺", "spin": "singlet", "coordination_number": 6, "shape": "octahedral", "opposite_each_other": ["H₂O and H₂O", "H₂O and H₂O", "OH and ring N of C₇H₆N₂"], "bonds_to_the_centre": [{"donor": "ring N of C₇H₆N₂", "B3LYP-D4_lengths_Å": [2.174], "ωB97M-V_bond_orders": [0.43]}, {"donor": "OH", "B3LYP-D4_lengths_Å": [2.05], "ωB97M-V_bond_orders": [0.61]}, {"donor": "H₂O", "B3LYP-D4_lengths_Å": [2.275, 2.279, 2.287, 2.289], "ωB97M-V_bond_orders": [0.27, 0.27, 0.27, 0.26]}], "ωB97M-V_charges_e": {"In": 1.62, "C₇H₆N₂": 0.32, "OH": -0.61, "H₂O, on average": 0.17}, "the_ligands'_movable_protons_are_on": {"ring N": 1}, "most_positive_proton": {"on": "O", "ωB97M-V_charge_e": 0.44, "B3LYP-D4_bond_length_Å": 0.972}, "ωB97M-V_levels_eV": {"highest filled": -9.203, "lowest empty": 0.112}, "ωB97M-V_dipole_D": 8.59, "ωB97M-V_SMD_solvation_energy_kJ_per_mol": -855.9, "B3LYP-D4_zero_point_energy_kJ_per_mol": 609.3, "symmetry_number": 4, "searched": {"relaxations by the learned potential": 176, "constitutions ranked by DFT": 12, "forms that DFT began to relax": 9}, "other_forms": [{"form": "[In(C₇H₆N₂)(OH)(H₂O)₅]²⁺", "spin": "singlet", "shape": "pentagonal bipyramidal", "donors": {"ring N of C₇H₆N₂": 1, "H₂O": 5, "OH": 1}, "the_ligands'_movable_protons_are_on": {"ring N": 1}, "free_energy_above_it_with_no_outer_waters_kJ_per_mol": {"ωB97M-V": 15.9, "PBE0-D3(BJ)": 21.9, "r²SCAN-D4": 14.5, "LC-ωPBE-D3(BJ)": 24.5}}, {"form": "[In(C₇H₆N₂)(OH)(H₂O)₃]²⁺", "spin": "singlet", "shape": "trigonal bipyramidal", "donors": {"ring N of C₇H₆N₂": 1, "H₂O": 3, "OH": 1}, "the_ligands'_movable_protons_are_on": {"ring N": 1}, "free_energy_above_it_with_no_outer_waters_kJ_per_mol": {"ωB97M-V": 18.3, "PBE0-D3(BJ)": 13.8, "r²SCAN-D4": 22.7, "LC-ωPBE-D3(BJ)": 13.0}}], "B3LYP-D4_harmonic_wavenumbers_cm⁻¹": "40 50 58 72 85 101 104 110 125 127 132 137 140 145 161 178 204 208 228 278 283 306 312 315 435 440 441 444 451 467 526 558 587 606 612 618 623 640 648 662 769 795 795 808 885 897 911 977 1002 1023 1028 1121 1147 1154 1217 1269 1302 1336 1409 1446 1492 1528 1552 1579 1581 1588 1593 1648 1680 3190 3202 3214 3227 3283 3589 3730 3732 3733 3737 3801 3806 3808 3808 3812", "B3LYP-D4_atoms_Å": "In 0.000 0.000 0.000; C 0.928 -2.324 -3.625; C 1.523 -3.422 -4.253; C 2.200 -4.319 -3.431; C 2.279 -4.126 -2.033; C 1.685 -3.030 -1.411; C 1.002 -2.121 -2.230; N 0.311 -0.944 -1.934; C -0.153 -0.469 -3.086; N 0.192 -1.257 -4.116; H 1.456 -3.563 -5.333; H 2.681 -5.193 -3.876; H 2.820 -4.855 -1.426; H 1.749 -2.881 -0.333; H -0.739 0.441 -3.199; O -0.168 0.874 1.846; O 0.428 2.006 -1.011; O 2.179 -0.360 0.546; O -2.169 0.378 -0.624; O -0.594 -2.039 0.825; H 2.801 -0.520 -0.185; H -1.203 -1.990 1.582; H -1.087 1.141 1.997; H 0.629 2.711 -0.372; H -2.806 -0.221 -0.199; H -0.057 -1.087 -5.089; H 1.164 2.010 -1.648; H -2.484 1.277 -0.426; H 2.568 0.357 1.074; H -0.993 -2.669 0.200", "forms_compared_with_outer_waters": {"about": "Each is from its own search, and as DFT left it. Their free energies are by ωB97M-V and the learned potential's vibrations, and are unsure by about 10 kJ/mol. ", "forms": [{"form": "[In(C₇H₆N₂)(OH)(H₂O)₄]²⁺", "spin": "singlet", "shape": "octahedral", "donors": {"ring N of C₇H₆N₂": 1, "OH": 1, "H₂O": 4}, "the_ligands'_movable_protons_are_on": {"ring N": 1}, "free_energy_kJ_per_mol": 0}, {"form": "[In(C₇H₆N₂)(OH)(H₂O)₅]²⁺", "spin": "singlet", "shape": "pentagonal bipyramidal", "donors": {"ring N of C₇H₆N₂": 1, "H₂O": 5, "OH": 1}, "the_ligands'_movable_protons_are_on": {"ring N": 1}, "free_energy_kJ_per_mol": 27}]}, "its_clusters_with_outer_waters": [{"hydrogen_bonds_given_to_the_outer_waters": 10, "hydrogen_bonds_taken_from_them": 2, "ωB97M-V_charge_on_them_e": 0.57, "B3LYP-D4_bonds_to_the_centre_Å": {"ring N of C₇H₆N₂": [2.197], "OH": [2.118], "H₂O": [2.223, 2.241, 2.243, 2.252]}, "ωB97M-V_chemical_potential_less_that_with_no_outer_waters_kJ_per_mol": -50.0}], "the_first_cluster's_B3LYP-D4_atoms_Å": "In 0.000 0.000 0.000; C 0.550 -2.626 -3.520; C 0.954 -3.841 -4.085; C 1.420 -4.815 -3.206; C 1.482 -4.585 -1.813; C 1.080 -3.375 -1.252; C 0.608 -2.388 -2.128; N 0.138 -1.098 -1.898; C -0.180 -0.593 -3.087; N 0.047 -1.465 -4.082; H 0.903 -4.011 -5.162; H 1.747 -5.780 -3.601; H 1.855 -5.378 -1.160; H 1.126 -3.199 -0.178; H -0.577 0.406 -3.251; O 0.035 1.114 1.801; O 0.437 1.930 -1.076; O 2.141 -0.575 0.328; O -2.098 0.509 -0.608; O -0.653 -1.789 1.146; H 2.710 -0.510 -0.491; H -1.158 -1.478 1.945; H -0.541 0.687 2.463; H 0.162 2.678 -0.496; H -2.785 -0.195 -0.491; H -0.125 -1.286 -5.095; H 1.387 2.099 -1.328; H -2.480 1.311 -0.166; H 2.535 0.017 1.014; H -1.263 -2.388 0.628; O -0.601 3.491 0.967; H -0.341 2.638 1.441; H -0.220 4.224 1.471; O 3.924 3.101 0.722; H 3.441 2.500 1.344; H 3.669 3.999 0.983; O -4.147 -1.198 -0.023; H -4.304 -0.676 0.802; H -4.943 -1.092 -0.564; O 3.002 2.367 -1.693; H 3.183 3.045 -2.361; H 3.386 2.705 -0.837; O -3.141 2.627 0.726; H -2.293 3.120 0.874; H -3.722 3.224 0.229; O -4.149 0.481 2.142; H -3.860 1.328 1.726; H -4.919 0.698 2.690; O -1.867 -0.576 3.212; H -1.994 -0.962 4.091; H -2.746 -0.220 2.933; O 3.514 -0.298 -1.939; H 4.462 -0.492 -1.889; H 3.449 0.687 -1.967; O -2.357 -3.274 -0.266; H -2.044 -3.286 -1.184; H -3.086 -2.612 -0.248; O -3.009 -1.726 -7.378; H -3.089 -2.639 -7.697; H -3.586 -1.689 -6.598; O -0.394 -1.073 -6.798; H -0.252 -0.168 -7.115; H -1.334 -1.282 -7.020; O 2.611 1.281 2.262; H 1.604 1.266 2.239; H 2.877 1.058 3.167"}], "run_times": ["a search by a learned potential (OrbMol-v2, with a cheap continuum), with single points by B3LYP-D4 in C-PCM water in PySCF, 3 runs (3 to 25 atoms): 18 to 179 s each on 8 vCPUs (AMD EPYC).", "relaxation of the likeliest forms by B3LYP-D4 in C-PCM water, in PySCF, 2 runs (19 to 25 atoms): 99 to 591 s each on 8 vCPUs (AMD EPYC, Intel Xeon).", "a search by a learned potential (OrbMol-v2, with a cheap continuum), with single points and forces by B3LYP-D4 in C-PCM water in PySCF, 2 runs (25 to 33 atoms): 411 to 979 s each on 8 vCPUs (AMD EPYC, Intel Xeon).", "relaxation of the likeliest forms by B3LYP-D4 in C-PCM water, in PySCF, 2 runs (3 to 14 atoms): 17 to 66 s each on 4 vCPUs (AMD EPYC).", "vibrations by B3LYP-D4 in C-PCM water, in PySCF, 2 runs (3 to 14 atoms): 5 to 359 s each on 4 vCPUs (AMD EPYC).", "def2-TZVPD single points in PySCF, in four functionals in SMD water, and in ωB97M-V also in C-PCM and a vacuum, 6 runs (3 to 25 atoms): 11 to 590 s each on 4 vCPUs (AMD EPYC, Intel Xeon).", "vibrations by B3LYP-D4 in C-PCM water, in PySCF, 5 runs (19 to 30 atoms): 238 to 1,419 s each on 16 vCPUs (AMD EPYC, Intel Xeon).", "a search of outer waters by a learned potential (OrbMol-v2, with a cheap continuum), 9 runs (50 to 69 atoms): 613 to 1,227 s each on 32 vCPUs (AMD EPYC, Intel Xeon).", "relaxation with outer waters by B3LYP-D4 in C-PCM water, in PySCF, 7 runs (50 to 61 atoms): 504 to 1,228 s each on 16 vCPUs (AMD EPYC, Intel Xeon).", "def2-TZVPD single points in PySCF, in three functionals in SMD water, 5 runs (50 to 55 atoms): 923 to 1,727 s each on 16 vCPUs (AMD EPYC).", "def2-TZVPD single points in PySCF, in three functionals in SMD water, 3 runs (61 to 66 atoms): 846 to 1,276 s each on 32 vCPUs (AMD EPYC, Intel Xeon).", "vibrations with outer waters by B3LYP-D4 in C-PCM water, in PySCF, 14 runs (50 to 66 atoms): 991 to 4,194 s each on 32 vCPUs (AMD EPYC, Intel Xeon).", "relaxation of the likeliest forms by B3LYP-D4 in C-PCM water, in PySCF (33 atoms): 1,159 s on 16 vCPUs (AMD EPYC).", "def2-TZVPD single points in PySCF, in four functionals in SMD water, and in ωB97M-V also in C-PCM and a vacuum, 4 runs (27 to 33 atoms): 633 to 1,367 s each on 8 vCPUs (AMD EPYC).", "vibrations by B3LYP-D4 in C-PCM water, in PySCF (33 atoms): 1,003 s on 32 vCPUs (AMD EPYC).", "relaxation with outer waters by B3LYP-D4 in C-PCM water, in PySCF, 2 runs (66 to 69 atoms): 1,260 to 2,716 s each on 32 vCPUs (AMD EPYC, Intel Xeon).", "def2-TZVPD single points in PySCF, in three functionals in SMD water (69 atoms): 982 s on 60 vCPUs (Intel Xeon)."]}